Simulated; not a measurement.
{"formula": "Li2Ti2NiPdGa2", "space_group": "P-4m2", "property": "refractive index and optical absorption", "method": {"name": "r²SCAN by independent particles, moved to HSE06's gap, without excitons, local fields, phonons or spin–orbit coupling", "program": "dft", "known_error": "In our tests on 54 crystals with direct gaps over 1.2 eV, it missed the refractive index measured below the gap by 3% on average, while Abbe numbers were about a quarter too high, and absorption near the edge was often only half the measured."}, "notes": ["The onsets share the error of HSE06's gap. In our tests on eight compounds of Cr, Fe, Co or Ni without moments, HSE06's gap was always wider than the measured one, by 0.5 to 2.3 eV, about as much as it lay above plain r²SCAN's.", "The remaining notes are on the crystal's structure and ground state.", "In an intermetallic compound, boride, carbide or silicide of a transition metal, the gap in r²SCAN can be too wide as well as too narrow."], "structure": {"cell": {"a": 4.21, "c": 6.022}, "sites": [["Li", "1a", 0, 0, 0], ["Li", "1c", 0.5, 0.5, 0.5], ["Ti", "2g", 0, 0.5, 0.2376], ["Ni", "1b", 0.5, 0.5, 0], ["Pd", "1d", 0, 0, 0.5], ["Ga", "2g", 0, 0.5, 0.7596]], "relaxed_in": "r²SCAN", "starting_structure": "a calculated one from the Open Quantum Materials Database"}, "values": {"refractive_index_at_long_wavelengths": 4.6, "electronic_permittivity": 21.1, "refractive_index_at_589_nm": 5.26, "refractive_index_at_589_nm_by_polarisation": {"across c": 5.39, "along c": 5.0}, "birefringence_at_long_wavelengths": 0.065, "birefringence_at_589_nm": 0.388, "abbe_number": null, "onset_of_direct_absorption_at_1_per_μm_eV": 1.37, "onset_above_band_gap_eV": 0.56, "onset_of_direct_absorption_at_10_per_μm_eV": 1.5, "direct_absorption_at_589_nm_per_μm": 67, "efficiency_of_an_ideal_solar_cell_0.5_μm_thick_by_direct_absorption_percent": 16.4}, "ground_state": {"method": "r²SCAN", "program": "dft", "energy_above_hull_meV_per_atom": 5, "magnetic_order": "none"}, "notes_on_the_results": {"notes": ["Every transition is moved up by 0.29 eV, which makes the least direct gap 1.27 eV, as in HSE06. The band gap in HSE06 is 0.81 eV, and without phonons nothing is absorbed between the two.", "The transition across r²SCAN's least direct gap, at Γ, is weak: its Kane energy 2|p|²/m is 0.03 eV, as a mean over polarisations (0.05 across c and 0.00 along c). That is summed over the 2 transitions within about 0.03 eV of the lowest. The first transition at that point whose mean Kane energy is 1 eV or more lies 1.29 eV higher.", "The polarisations' onsets lie close together: their spread, from where one reaches 1 per μm to where all do, is 0.07 eV.", "Up to 8 eV, the mean ε₂, smoothed by 0.1 eV, has peaks of 34 at 2.0 eV and 20 at 4.2 eV.", "Light of 589 nm lies above the direct gap, so the index there is the real part of a complex one, which we haven't tested and which can change fast with the wavelength. The mean index doesn't rise from 656 nm to 486, where it is 6.52 and 4.14, so it has no Abbe number.", "Sunlight (AM1.5G) offers 53.7 mA/cm² above the band gap of 0.81 eV, of which a film 500 nm thick on a mirror, with no reflection at its front, absorbs 34.4 by direct transitions. With only the radiative loss of a perfect absorber with that gap, a film's efficiency would be 16.4%. With so indirect a gap a real film also absorbs with a phonon's help, as silicon does, and could be far more efficient."]}, "run_times": {"this_property": ["HSE06 single point with band energies (8 atoms, 245 k-points, bands at 7 k-points): 32 s on 16 vCPUs (Intel Xeon).", "r²SCAN single point with independent-particle optics (8 atoms, 294 k-points, 147-point k-mesh for the optics, 90 bands, k·p interpolation between the k-points): 82 s on 4 vCPUs (Intel Xeon).", "r²SCAN single point with independent-particle optics (8 atoms, 294 k-points, 1 k-point for the optics, 31 empty bands): 31 s on 4 vCPUs (Intel Xeon).", "Together these used 16 vCPU-minutes."]}}